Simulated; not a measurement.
{"series": "desorption of a radical, as the crystal changes (reaction: Cl* → Cl(g); face: (111)A-2×2; cover of the other sites: none; other atom's group: nothing)", "what_changes": "the crystal", "about": "These values are gathered from the members' own records, and the series may have further members that aren't given here. A pair of members is compared in the methods that have both. The methods disagree on it if two put it in opposite orders, each by more than any stated margin, and it's otherwise too close to tell if one is within that margin. Signs are counted likewise. A percentage is null where the mean size is within the margin. Agreement between methods doesn't show that they're right.", "quantities": [{"quantity": "the desorption energy, in eV", "methods_and_checks": ["Plane-wave PAW DFT on slabs in the DFT code, with no zero-point terms. A learned potential proposed the structures, r²SCAN+rVV10 converged them, and any other method is a single point on those. Too few measurements were found to check this sort of step. Against the measured barrier to methyl's desorption from GaAs(001), whose face and coverage needn't be ours, r²SCAN+rVV10 was 0.37 eV too low (19% of its size). On the same structures the error was 0.26 eV (13%) in HSE06-D3(BJ), 0.36 eV (18%) in rev-vdW-DF2, 0.74 eV (38%) in RPBE. RPBE has no dispersion term, so can put a state that dispersion binds, as it does a large adsorbed molecule, far too high. The methods' agreement is therefore also counted without it."], "members": [{"member": "GaAs, at a surface Ga atom", "r²SCAN+rVV10": 3.02, "HSE06-D3(BJ)": 2.8, "rev-vdW-DF2": 3.05, "RPBE": 2.78}, {"member": "InP, at a surface In atom", "r²SCAN+rVV10": 2.72, "HSE06-D3(BJ)": 2.44, "rev-vdW-DF2": 2.73, "RPBE": 2.49}], "agreement": {"margin": 0.03, "all methods but RPBE": {"on_each_member's_sign": {"agree": 2, "disagree": 0}, "on_each_pair's_order": {"agree": 1, "disagree": 0}}, "all methods": {"on_each_member's_sign": {"agree": 2, "disagree": 0}, "on_each_pair's_order": {"agree": 1, "disagree": 0}}, "HSE06-D3(BJ) against r²SCAN+rVV10": {"on_each_member's_sign": {"agree": 2, "disagree": 0}, "on_each_pair's_order": {"agree": 1, "disagree": 0}, "mean_difference": -0.25, "mean_absolute_difference_as_percent_of_the_mean_size": 8.7, "mean_absolute_difference_in_changes_between_members_as_percent_of_their_mean_size": 20.0}, "rev-vdW-DF2 against r²SCAN+rVV10": {"on_each_member's_sign": {"agree": 2, "disagree": 0}, "on_each_pair's_order": {"agree": 1, "disagree": 0}, "mean_difference": 0.02, "mean_absolute_difference_as_percent_of_the_mean_size": 0.7, "mean_absolute_difference_in_changes_between_members_as_percent_of_their_mean_size": 6.7}, "RPBE against r²SCAN+rVV10": {"on_each_member's_sign": {"agree": 2, "disagree": 0}, "on_each_pair's_order": {"agree": 1, "disagree": 0}, "mean_difference": -0.235, "mean_absolute_difference_as_percent_of_the_mean_size": 8.2, "mean_absolute_difference_in_changes_between_members_as_percent_of_their_mean_size": 3.3}}}]}